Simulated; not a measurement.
{"formula": "Ba2GeO4", "space_group": "P2_1/c", "property": "Seebeck coefficient against doping and temperature", "of": {"carriers": "holes"}, "method": {"name": "Boltzmann equation at a constant relaxation time, on HSE06's bands with spin–orbit coupling, as our own script fitted them to its levels and r²SCAN's", "program": "The DFT code and BoltzTraP2 26.3.1", "known_error": "In our only tests with gaps over 1 eV in r²SCAN, on three oxides and TiCoSb, whose gaps reach 2.2 eV, it fell short of all 14 measured coefficients, typically by a third. Our checks add no k-points between the lines that a note describes, so a value can occasionally be off by several times what they show, above all where many bands cross near an edge, as in a supercell."}, "notes": ["Each mass is that of one parabolic band with as many holes and the same conductivity or Seebeck coefficient.", "The values without an axis are for grains of all orientations side by side. In so low a symmetry the axes are the conductivity's principal ones, which are found anew at each doping and temperature.", "While one sign of carrier conducts, the coefficient depends on how the relaxation time changes with energy, and not on its length. The second set of values has scattering in proportion to the density of states, which in doped crystals missed measurements by more, nearly always falling short, and sometimes had the wrong sign.", "Doping only moves the Fermi level in the static crystal's bands, which is crude at 10²¹ per cm³. Phonon drag and polarons are left out, and whether the crystal can be so doped or so heated isn't calculated.", "The remaining notes are on the crystal's structure and ground state.", "The gap in r²SCAN is typically 20 to 30% too narrow, by our tests."], "caution": "Some of these results are doubtful; see the notes after them.", "structure": {"cell": {"a": 6.01, "b": 7.61, "c": 11.832, "beta": 118.13}, "sites": [["Ba", "4e", 0.0355, -0.0012, 0.3028], ["Ba", "4e", 0.3192, 0.658, 0.5793], ["Ge", "4e", 0.336, 0.2209, 0.5805], ["O", "4e", 0.1459, 0.1805, 0.1399], ["O", "4e", 0.231, 0.1826, 0.9269], ["O", "4e", 0.299, 0.5074, 0.073], ["O", "4e", 0.3457, 0.7222, 0.3249]], "relaxed_in": "r²SCAN", "starting_structure": "a calculated one from the Alexandria database"}, "values": {"net_doping_per_cm3": [1e+18, 1e+19, 1e+20, 1e+21], "seebeck_coefficient_microvolt_per_K": {"300 K": [676, 478, 282, 108], "600 K": [769, 570, 373, 183], "900 K": [827, 628, 431, 238]}, "seebeck_coefficient_with_scattering_by_density_of_states_microvolt_per_K": {"300 K": [618, 420, 223, 40], "600 K": [709, 511, 313, 122], "900 K": [767, 569, 371, 177]}, "seebeck_coefficient_by_axis_microvolt_per_K": {"best conducting": {"300 K": [683, 485, 290, 118], "600 K": [766, 568, 370, 176], "900 K": [812, 614, 416, 220]}, "second": {"300 K": [658, 460, 263, 77], "600 K": [747, 548, 351, 162], "900 K": [814, 616, 418, 230]}, "third": {"300 K": [711, 513, 318, 158], "600 K": [844, 646, 449, 262], "900 K": [900, 702, 504, 307]}}, "conductivity_over_relaxation_time_1e18_per_ohm_m_s": {"300 K": [0.0064, 0.063, 0.61, 4.3], "600 K": [0.0033, 0.033, 0.32, 2.7], "900 K": [0.0022, 0.022, 0.22, 2.0]}, "conductivity_over_relaxation_time_by_axis_1e18_per_ohm_m_s": {"best conducting": {"300 K": [0.011, 0.11, 1.0, 7.7], "600 K": [0.0057, 0.057, 0.56, 4.7], "900 K": [0.0037, 0.036, 0.36, 3.2]}, "second": {"300 K": [0.0071, 0.071, 0.67, 4.2], "600 K": [0.0031, 0.031, 0.3, 2.4], "900 K": [0.0019, 0.019, 0.19, 1.6]}, "third": {"300 K": [0.0013, 0.013, 0.13, 1.1], "600 K": [0.0011, 0.011, 0.11, 1.0], "900 K": [0.0011, 0.011, 0.1, 1.0]}}, "fermi_level_below_the_valence_band_top_eV": {"300 K": [-0.15, -0.09, -0.03, 0.05], "600 K": [-0.37, -0.25, -0.13, 0.0], "900 K": [-0.61, -0.43, -0.25, -0.06]}, "conductivity_mass_in_electron_masses": {"300 K": [4.4, 4.4, 4.6, 6.5], "600 K": [8.6, 8.6, 8.8, 10], "900 K": [13, 13, 13, 14]}, "seebeck_mass_in_electron_masses": {"300 K": [4.1, 4.1, 4.1, 4.0], "600 K": [4.2, 4.2, 4.2, 4.1], "900 K": [4.4, 4.4, 4.4, 4.4]}, "highest_power_factor_over_relaxation_time_1e10_W_per_m_K2_s": {"300 K": 6.4, "600 K": 9.1, "900 K": 11}, "doping_at_that_power_factor_per_cm3": {"300 K": 4e+20, "600 K": 1e+21, "900 K": 1e+21}, "seebeck_coefficient_at_that_power_factor_microvolt_per_K": {"300 K": 178, "600 K": 186, "900 K": 238}, "gap_of_these_bands_eV": 5.82}, "ground_state": {"method": "r²SCAN", "program": "dft", "energy_above_hull_meV_per_atom": 0, "magnetic_order": "none"}, "notes_on_the_results": {"notes": ["The bands are r²SCAN's, corrected by a fit to HSE06's own levels at 36 k-points. Near the edges the fit misses a point that is left out of it by about 3 meV, on average.", "The bands have a gap of 5.82 eV, against a gap of 4.88 eV in r²SCAN with spin–orbit coupling.", "Within 0.3 eV of their top, the valence bands have maxima at the zone-boundary point k = (0.5, 0, 0) (one valley), at Γ (one valley, 0.07 eV lower), at a point near k = (0.37, 0, −0.2) (2 valleys, 0.14 eV lower), at the zone-boundary point k = (0.5, 0, −0.5) (one valley, 0.20 eV lower) and further off at other points. Here k is in the reciprocal axes of the conventional cell. Valleys with a barrier of under 15 meV between them count as one. Where two bands cross, the interpolation can make the crossing look like a valley.", "The sums count the calculated bands' states within 1.2 eV of the band edges, with BoltzTraP2's limit on the Fermi function's argument (fd._FD_XMAX) set to 60. For the second set, our script finds the mean squared velocity at each energy in bins of 0.005 meV, on up to eight randomly shifted k-meshes.", "BoltzTraP2 interpolated the bands from 452 k-points that symmetry leaves distinct, and misses further points near the edges by about 1 meV. The crystal's lattice planes lie up to 10.4 Å apart, so each k-point near a band edge was put on a line of 12 across the zone, at right angles to those planes. As a check, the sums were repeated with lines of half as many, and with a Fourier series that is smoother from one line to the next, each time with other random shifts. That changes the given tables of Seebeck coefficients and conductivities by 3% or less, with a coefficient's size taken as at least 86 μV/K and at most 500.", "The highest power factor is sought among the dopings of 10¹⁷ to 10²¹ per cm³ that give the coefficient the carriers' own sign, and leave the Fermi level within 0.5 eV of the gap. At 900 K it is still rising at one of those limits."]}, "run_times": {"this_property": ["r²SCAN+SOC single point with band energies, 7 runs (28 atoms, 24 k-points): from 18 s (bands at 5 k-points) to 78 s (bands at 54 k-points) on 16 vCPUs (AMD EPYC), summing to 5.0 min.", "Gaussian-process model of a hybrid's correction to the bands, 3 runs: 1 to 2 s each on 4 vCPUs (AMD EPYC), summing to 5 s.", "HSE06+SOC single point with band energies, 5 runs (28 atoms, 12 k-points, bands at 6 k-points, light settings): 77 s to 1.8 min each on 32 vCPUs (AMD EPYC), summing to 8.3 min.", "r²SCAN+SOC single point with band energies, 5 runs (28 atoms, 24 k-points): from 83 s to 3.7 min (both of those: bands at 60 k-points) on 16 vCPUs (Intel Xeon), summing to 11 min.", "BoltzTraP2, band interpolation and Boltzmann transport, 3 runs (28 atoms, 34 bands): from 28 s (305 irreducible k-points) to 32 s (452 irreducible k-points) on 4 vCPUs (AMD EPYC), summing to 89 s.", "BoltzTraP2, band interpolation and search for valleys (28 atoms, 34 bands, 157 irreducible k-points): 3 s on 4 vCPUs (AMD EPYC).", "Together these used 8.9 vCPU-hours."]}}